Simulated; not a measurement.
{"title": "On fluorinated monoclinic ZrO₂(-111), with 18.0 F per nm², one Zr atom takes 2 NH₂ in exchange for the surface's halide", "sort": "ligand exchange", "process": "A model of a step in thermal atomic layer etching. Materials and reagents are varied systematically, so this pair needn't be a known or workable etch.", "surface": "fluorinated monoclinic ZrO₂(-111), with 18.0 F per nm². The reacting atom is one of the top Zr atoms, chosen for its bonds to F. As prepared it has 5 F and 3 O as neighbours, of which 1 F is terminal. But the starting surface here is a rebuilt form that a search found, 0.85 eV below the prepared one in r²SCAN+rVV10, in which the Zr atom has already come out onto the surface, 6.4 Å from its site, and has 6 F as neighbours. An O and an F have also traded sites 8 Å from that atom, which gives 0.2 eV of that gain.", "notation": "Each energy is that of its equation's right side less the left, so it's negative where energy is released. What isn't in square brackets is a gas.", "series": [{"series": "On fluorides and fluorinated surfaces, a metal atom takes 2 NH₂ in exchange for the surface's halide", "what_changes": "the surface", "here": "fluorinated monoclinic ZrO₂(-111), with 18.0 F per nm²"}, {"series": "On fluorinated monoclinic ZrO₂(-111), with 18.0 F per nm², one Zr atom takes 2 of an anionic ligand in exchange for the surface's halide", "what_changes": "the ligand", "here": "NH₂"}, {"series": "On fluorinated monoclinic ZrO₂(-111), with 18.0 F per nm², one Zr atom takes one NH₂ after another", "what_changes": "their number", "here": 2}], "method": {"slab": "The slab was cut from the bulk crystal, with 3 trilayers, of which the lowest is held. Some of the top layer's O were each exchanged for two F, at places that were sought with the learned potential PET-MAD and ranked in r²SCAN+rVV10. That layer is an oxyfluoride, with about a quarter of the F below the surface. Its back has the same ending, which is held too. For this record DFT relaxed all but the 48 held atoms of the slab's 132 (Zr₃₆O₄₈F₄₈), in a periodic cell of 11.97 by 12.18 Å at 114° (1.33 nm²) that is 30 Å high.", "dft": "Plane-wave PAW DFT in our DFT code, with a cutoff of 570 eV (around which the plane waves fade out), the Γ point alone, Gaussian smearing of 0.02 eV and a dipole correction. Each gas is one molecule in a box, at the same cutoff. Structures were converged on r²SCAN+rVV10's own forces, to 0.03 eV/Å unless a doubt says otherwise, by our optimiser, in which a learned potential only chooses the next point. Each energy is then a single point with a search for lower electronic states, magnetic ones included. The values in HSE06-D3(BJ), rev-vdW-DF2, RPBE and ωB97M-V are such single points on r²SCAN+rVV10's structures, and not those methods' own minima or saddles. RPBE has no dispersion term, so can put a state that dispersion binds, as it does a large adsorbed molecule, far too high.", "search": "Each changed surface was searched with the potential PET-MAD-S 1.6, learned from r²SCAN without spin, with D3(BJ) added, in 432 to 768 relaxations from random starts, short hot dynamics, ligands placed anew and hops of anions. Only forms in which every ligand is whole and bonded to the reacting atom, and no other metal atom has moved by over 1.6 Å, were counted. Those counts include a deeper search, from new starts and with more moves of anions, for the starting surface, the surface with 1 NH₂ on its Zr atom and 1 F fewer, the surface with 2 NH₂ on its Zr atom and 2 F fewer and the surface without its Zr atom and 4 F. The prepared surface stays the start unless DFT puts another form over 0.1 eV lower. A further search began from a form of the state before that DFT had relaxed. The vacancy was also searched without the limit on moves, which found nothing over 0.1 eV below the given form. More starts were then made from these states' forms and their relatives' (with other ligands, or more or fewer, on this slab or a like one), and most were first relaxed and ranked with a second learned potential. Such a start led DFT to the given form of [the starting surface], [the surface with 1 NH₂ on its Zr atom and 1 F fewer], [the surface with 2 NH₂ on its Zr atom and 2 F fewer] and [the surface without its Zr atom and 4 F]. This record's counts and times leave out that ranking, and the starts that weren't kept. Molecules' shapes and spins were searched with the learned potential OrbMol-v2. DFT relaxed the lowest one or few of each, and its own lowest is given. A lower form may exist."}, "known_errors": ["This sort missed our check against the temperatures at which chlorosilanes and TiCl₄ begin to etch fluoride powders, which tests only an order. Over 17 cases, the energy of an atom's whole removal from one flat face in r²SCAN+rVV10 put 28 of 38 like pairs (74%) in the measured order, where the mark was 75% and chance gives 50%. Those cases rest on seven slabs, and no other ligand or sort of surface was tested.", "A search with twice the effort and another seed led DFT to a form of one of the changed surfaces over 0.1 eV lower in 11 of 46 repeated cases (by up to 1.33 eV). Those repeats were made without any deeper search. On halides, slabs with 1.5 to 2.1 times the atoms changed 12 cases' energies by 0.076 eV on average (2.1% of their mean size), and by at most 0.22. VASP, on the same structures and where it found the same total moments, changed 26 cases' energies by 0.035 eV on average (1.3% of their mean size), and by at most 0.18. A finer k-mesh changed 24 cases' energies by 0.007 eV on average (0.2% of their mean size), and by at most 0.08.", "With two or more ligands on the atom, one search alone can miss a far lower form. ", "Molecules and crystals passed our check of the changes between like cases, against measured or tabulated enthalpies, which include the vibrations that these energies lack. r²SCAN+rVV10's mean errors, with their shares of the enthalpies' mean size, were 0.17 eV (5%) for 19 sublimations of halides, 0.10 eV (9%) for 13 gaseous dimers and adducts, 0.31 eV (33%) for 9 gas reactions that each exchange two to four F for Cl (half of it from InF₃ alone) and 0.33 eV (35%) for 4 reactions that form gaseous acetylacetonates. In the first two groups its values mostly lie above the enthalpies. On r²SCAN+rVV10's structures the four shares were 4, 8, 50 and 52% in HSE06-D3(BJ); 11, 10, 39 and 46% in rev-vdW-DF2; 43, 42, 41 and 53% in RPBE; 4, 5, 35 and 24% in ωB97M-V.", "Energies are electronic ones, extrapolated to no smearing, with no zero-point, thermal or entropy terms and no spin–orbit coupling. They hold for this slab and coverage, and the slab's size wasn't varied for this case.", "These are differences between minima. No barrier was calculated, nor any decomposition of the ligands, and each gas is the one written molecule, though some would condense or form larger ones."], "doubts": ["Some of these results are doubtful; see the notes after them."], "values": [{"quantity": "energy to take up the last ligand from its acid", "definition": "[the surface with 1 NH₂ on its Zr atom and 1 F fewer] + NH₃ → [the surface with 2 NH₂ on its Zr atom and 2 F fewer] + HF", "eV": {"r²SCAN+rVV10": 0.76, "HSE06-D3(BJ)": 0.56, "rev-vdW-DF2": 0.65, "RPBE": 0.61, "ωB97M-V": 0.75}, "agreement": "The 4 methods with dispersion agree on the sign, and span 0.20 eV, or 26% of r²SCAN+rVV10's value. RPBE, without dispersion, has the same sign as r²SCAN+rVV10."}, {"quantity": "energy for the atom to leave with its ligands", "definition": "[the surface with 2 NH₂ on its Zr atom and 2 F fewer] → [the surface without its Zr atom and 4 F] + ZrF₂(NH₂)₂", "eV": {"r²SCAN+rVV10": 3.71, "HSE06-D3(BJ)": 3.6, "rev-vdW-DF2": 3.0, "RPBE": 0.79, "ωB97M-V": 3.81}, "agreement": "The 4 methods with dispersion agree on the sign, and span 0.81 eV, or 22% of r²SCAN+rVV10's value. RPBE, without dispersion, has the same sign as r²SCAN+rVV10."}, {"quantity": "energy for the atom to leave as its plain halide", "definition": "[the starting surface] → [the surface without its Zr atom and 4 F] + ZrF₄", "eV": {"r²SCAN+rVV10": 2.66, "HSE06-D3(BJ)": 2.46, "rev-vdW-DF2": 2.09, "RPBE": 0.89, "ωB97M-V": 2.71}, "agreement": "The 4 methods with dispersion agree on the sign, and span 0.62 eV, or 23% of r²SCAN+rVV10's value. RPBE, without dispersion, has the same sign as r²SCAN+rVV10."}, {"quantity": "energy of the whole removal from this site", "definition": "[the starting surface] + 2 NH₃ → [the surface without its Zr atom and 4 F] + ZrF₂(NH₂)₂ + 2 HF", "eV": {"r²SCAN+rVV10": 5.21, "HSE06-D3(BJ)": 4.85, "rev-vdW-DF2": 4.56, "RPBE": 3.43, "ωB97M-V": 5.17}, "agreement": "The 4 methods with dispersion agree on the sign, and span 0.65 eV, or 12% of r²SCAN+rVV10's value. RPBE, without dispersion, has the same sign as r²SCAN+rVV10."}], "notes": ["With 1 NH₂, 1 of the surface's own O has changed site. That state's energy includes this, on which the methods can differ much.", "With 1 NH₂, the Zr atom has moved 6.6 Å from its place in the rebuilt surface.", "With 2 NH₂, 1 of the surface's own O has changed site. That state's energy includes this, on which the methods can differ much.", "With 2 NH₂, the Zr atom has moved 6.4 Å from its place in the rebuilt surface."], "states": {"about": "All of these are r²SCAN+rVV10's, unless a key names another method. An atom's number is its place in the cell, and a bonded neighbour is any atom within about 1.3 times the sum of the covalent radii. A slab's gap and edges are those of the whole thin slab at its k-points, surface states and underside included, so they aren't the material's own. Where a molecule has no bound empty level, its LUMO is a state of its box. The dipole is the whole cell's, and is positive where its positive end is on top. Numbers differ from state to state. Positions are those of the reacting atom, its ligands and their bonded neighbours, or of the atoms around a vacancy, with the vacuum along +z.", "each": [{"state": "the starting surface", "formula": "Zr₃₆O₄₈F₄₈", "other_starts_relaxed_by_dft_lie_higher_by_eV": [0.19, 0.33, 0.33, 0.37, 0.37, 0.43, 0.43, 0.85], "bonded_neighbours_Å": {"Zr112": "F128 1.89, F131 1.89, F95 1.90, F124 2.22, F130 2.22, F127 2.24"}, "bonds_that_tie_it_to_the_surface_Å": {"Zr112": [2.22, 2.22, 2.24]}, "bader_charges_e": {"Zr112": 2.82}, "gap_eV": {"r²SCAN+rVV10": 4.6, "HSE06-D3(BJ)": 5.74}, "band_edges_from_the_vacuum_eV": {"r²SCAN+rVV10": {"highest_filled": -9.79, "lowest_empty": -5.18}, "HSE06-D3(BJ)": {"highest_filled": -10.65, "lowest_empty": -4.91}}, "dipole_e_Å": -0.2, "positions_Å": "F95 0.27 -3.77 18.82; Zr112 -0.48 -2.16 18.16; F124 -1.20 -0.70 16.65; F127 0.88 -2.41 16.40; F128 -1.99 -1.82 19.26; F130 -1.85 -3.40 16.92; F131 0.73 -0.84 18.77"}, {"state": "the surface with 1 NH₂ on its Zr atom and 1 F fewer", "formula": "Zr₃₆NH₂O₄₈F₄₇", "other_starts_relaxed_by_dft_lie_higher_by_eV": [0.2, 0.2, 0.37, 0.41, 0.68, 0.91, 0.91, 0.93, 1.05], "bonded_neighbours_Å": {"Zr112": "F101 1.88, F128 2.00, F125 2.04, F131 2.05, N132 2.22, O109 2.36"}, "bonds_that_tie_it_to_the_surface_Å": {"Zr112": [2.0, 2.04, 2.05, 2.36]}, "ligands'_bonds_to_metal_atoms_Å": ["NH₂: N132–Zr107 2.27, N132–Zr112 2.22"], "rise_from_its_starting_place_Å": -0.8, "bader_charges_e": {"Zr112": 2.77, "N132": -1.35, "sum over the ligands": -0.54}, "gap_eV": {"r²SCAN+rVV10": 4.58, "HSE06-D3(BJ)": 5.71}, "dipole_e_Å": 0.34}, {"state": "the surface with 2 NH₂ on its Zr atom and 2 F fewer", "formula": "Zr₃₆N₂H₄O₄₈F₄₆", "other_starts_relaxed_by_dft_lie_higher_by_eV": [0.4, 0.43, 0.49, 0.53, 0.54, 1.11, 1.12, 1.12, 1.18], "bonded_neighbours_Å": {"Zr111": "F120 1.89, F130 1.90, F127 2.18, F124 2.25, N134 2.25, N131 2.31, O108 2.73"}, "bonds_that_tie_it_to_the_surface_Å": {"Zr111": [2.18, 2.25, 2.73]}, "ligands'_bonds_to_metal_atoms_Å": ["NH₂: N131–Zr106 2.21, N131–Zr111 2.31", "NH₂: N134–Zr111 2.25, N134–Zr113 2.23"], "rise_from_its_starting_place_Å": -0.58, "bader_charges_e": {"Zr111": 2.71, "N131": -1.33, "N134": -1.34, "sum over the ligands": -1.07}, "gap_eV": {"r²SCAN+rVV10": 4.0, "HSE06-D3(BJ)": 5.05}, "band_edges_from_the_vacuum_eV": {"r²SCAN+rVV10": {"highest_filled": -8.79, "lowest_empty": -4.79}, "HSE06-D3(BJ)": {"highest_filled": -9.59, "lowest_empty": -4.54}}, "dipole_e_Å": 0.05, "positions_Å": "Zr106 -4.34 2.07 14.60; O108 -6.23 1.47 14.92; Zr111 -5.63 1.62 17.58; Zr113 -7.67 -0.17 15.06; F120 -5.75 2.80 19.05; F124 -6.99 3.18 16.72; F127 -4.13 0.70 16.29; F130 -5.01 0.22 18.71; N131 -4.21 3.12 16.54; H132 -4.51 4.07 16.77; H133 -3.30 2.99 16.99; N134 -7.42 0.31 17.23; H135 -7.24 -0.53 17.78; H136 -8.30 0.69 17.57"}, {"state": "NH₃", "formula": "NH₃", "bonded_neighbours_Å": {"H1": "N2 1.01"}, "bader_charges_e": {"H1": 0.35, "N2": -1.05}}, {"state": "HF", "formula": "HF", "bonded_neighbours_Å": {"H1": "F2 0.92"}, "bader_charges_e": {"H1": 0.72, "F2": -0.72}}, {"state": "the surface without its Zr atom and 4 F", "formula": "Zr₃₅O₄₈F₄₄", "other_starts_relaxed_by_dft_lie_higher_by_eV": [0.06, 0.09, 0.1, 0.12, 0.15, 1.17, 1.21, 1.3, 1.33, 1.37], "bonded_neighbours_Å": {"F123": "Zr105 1.89", "F126": "Zr111 1.89", "F121": "Zr102 1.89", "Zr105": "F123 1.89, F99 2.23, O92 2.12, O109 2.15, O89 2.19, O86 2.23, O79 2.25", "F124": "Zr106 1.90", "Zr112": "F127 1.88, F117 2.12, F100 2.24, F114 2.41, O85 2.06, O109 2.15, O89 2.16", "Zr106": "F124 1.90, F119 2.19, O88 2.11, O108 2.13, O85 2.16, O91 2.25, O80 2.30"}, "gap_eV": {"r²SCAN+rVV10": 4.55, "HSE06-D3(BJ)": 5.69}, "dipole_e_Å": 0.01, "positions_Å": "Zr105 8.45 9.46 14.56; Zr106 14.61 13.20 14.60; Zr112 11.37 10.92 15.24; F121 5.50 10.90 16.69; F123 8.24 9.57 16.44; F124 14.81 12.93 16.47; F126 4.81 7.33 17.01"}, {"state": "ZrF₂(NH₂)₂", "formula": "ZrN₂H₄F₂", "bonded_neighbours_Å": {"Zr1": "F2 1.92, F3 1.92, N7 2.03, N4 2.03"}, "bader_charges_e": {"Zr1": 2.6, "F2": -0.72, "F3": -0.72, "N4": -1.34, "N7": -1.34}, "homo_lumo_gap_eV": {"r²SCAN+rVV10": 5.22, "HSE06-D3(BJ)": 6.28}, "positions_Å": "Zr1 8.80 7.83 7.24; F2 9.06 9.26 5.99; F3 9.34 6.14 6.49; N4 9.94 8.20 8.89; H5 10.94 8.31 8.89; H6 9.61 8.31 9.84; N7 6.88 7.75 7.88; H8 6.23 8.53 7.89; H9 6.37 6.92 8.13"}, {"state": "ZrF₄", "formula": "ZrF₄", "bonded_neighbours_Å": {"Zr1": "F5 1.90, F3 1.90, F2 1.90, F4 1.90"}, "bader_charges_e": {"Zr1": 2.75, "F5": -0.69}}]}, "notes_on_the_results": {"doubts": ["In the surface with 1 NH₂ on its Zr atom and 1 F fewer, 4 atoms that lay over 6 Å from the site have moved by over 0.9 Å, so its energy includes a wider rearrangement, and may depend on the cell.", "In the surface with 2 NH₂ on its Zr atom and 2 F fewer, 3 atoms that lay over 6 Å from the site have moved by over 0.9 Å, so its energy includes a wider rearrangement, and may depend on the cell."]}, "run_times": ["r²SCAN+rVV10 relaxation in our DFT code, with the learned potential PET-MAD choosing the steps, 50 runs (127 to 136 atoms): 41 to 379 s each on 16 vCPUs (AMD EPYC, AMD EPYC 9755, Intel Xeon).", "r²SCAN+rVV10 single point in our DFT code, with a search for lower electronic states, 50 runs (127 to 136 atoms): 79 to 429 s each on 16 vCPUs (AMD EPYC, AMD EPYC 9755, Intel Xeon, Intel Xeon 6975P-C).", "search for low forms with the learned potential PET-MAD and D3(BJ), 12 runs (127 to 136 atoms): 935 to 5,855 s each on 16 vCPUs (AMD EPYC, Intel Xeon).", "search for low forms with the learned potential PET-MAD and D3(BJ), 2 runs (132 atoms): 2,909 to 4,368 s each on 32 vCPUs (AMD EPYC, Intel Xeon).", "rev-vdW-DF2 single point in our DFT code, with a search for lower electronic states, 5 runs (127 to 136 atoms): 92 to 159 s each on 16 vCPUs (AMD EPYC 9755).", "RPBE single point in our DFT code, with a search for lower electronic states, 5 runs (127 to 136 atoms): 79 to 114 s each on 16 vCPUs (AMD EPYC 9755).", "HSE06-D3(BJ) single point in our DFT code, with a search for lower electronic states, 5 runs (127 to 136 atoms): 18 to 25 s each on one H100.", "ωB97M-V single point in our DFT code, with a search for lower electronic states, 5 runs (127 to 136 atoms): 46 to 88 s each on one H100.", "search for a molecule's low forms with the learned potential OrbMol-v2, 4 runs (2 to 9 atoms): 13 to 19 s each on 8 vCPUs (AMD EPYC, Intel Xeon).", "r²SCAN+rVV10 relaxation of a molecule in our DFT code, with the learned potential OrbMol-v2 choosing the steps, 4 runs (2 to 9 atoms): 12 to 175 s each on 16 vCPUs (AMD EPYC, Intel Xeon).", "r²SCAN+rVV10 single point of a molecule in our DFT code, with a search for lower electronic states, 4 runs (2 to 9 atoms): 32 to 150 s each on 8 vCPUs (AMD EPYC, Intel Xeon).", "rev-vdW-DF2 single point of a molecule in our DFT code, with a search for lower electronic states, 4 runs (2 to 9 atoms): 18 to 67 s each on 8 vCPUs (AMD EPYC, Intel Xeon).", "RPBE single point of a molecule in our DFT code, with a search for lower electronic states, 4 runs (2 to 9 atoms): 9 to 36 s each on 8 vCPUs (AMD EPYC, Intel Xeon).", "HSE06-D3(BJ) single point of a molecule in our DFT code, with a search for lower electronic states, 2 runs (2 to 4 atoms): 19 to 54 s each on 8 vCPUs (AMD EPYC, Intel Xeon).", "ωB97M-V single point of a molecule in our DFT code, with a search for lower electronic states, 2 runs (2 to 4 atoms): 66 to 191 s each on 8 vCPUs (AMD EPYC, Intel Xeon).", "HSE06-D3(BJ) single point of a molecule in our DFT code, with a search for lower electronic states (9 atoms): 42 s on 16 vCPUs (Intel Xeon).", "ωB97M-V single point of a molecule in our DFT code, with a search for lower electronic states (9 atoms): 202 s on 16 vCPUs (AMD EPYC).", "HSE06-D3(BJ) single point of a molecule in our DFT code, with a search for lower electronic states (5 atoms): 12 s on one H200.", "ωB97M-V single point of a molecule in our DFT code, with a search for lower electronic states (5 atoms): 14 s on one H200."]}